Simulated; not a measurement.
{"step": "Ru(dmpd)2* → Ru(CH3C(CH2)CHC(CH2)CH2)(dmpd)* + H*", "covered_by": "H*, 20 in the cell, or 11.8 a nm²", "abbreviations": {"dmpd": "2,4-dimethylpentadienyl, C7H11"}, "face": "Ru(10-15)", "about": "Part of a network of reactions for the thermal atomic layer deposition of Ru on itself. The slab was cut from the crystal at rev-vdW-DF2's lattice (a = 2.711, c = 4.276 Å), and is 7.2 Å thick, with its lowest 50% of atoms held. It has narrow (0001) terraces, between steps of both close-packed sorts. In rev-vdW-DF2's tests of this slab with Cl, CO and an adatom, a finer k-mesh than the energies' moved an energy of adsorption by up to 0.01 eV (0.6%), a wider cell (where the site was the same) by 0.01 eV (0.6%), and more held layers by 0.13 eV (7.0%), where the percentages are of those energies' mean size.", "method": "Plane-wave PAW DFT in our DFT code. rev-vdW-DF2 made the structures and vibrations, from starts that learned potentials proposed, and r²SCAN+rVV10, optB88-vdW and RPBE are single points on those structures. optB88-vdW is close kin to rev-vdW-DF2, so their agreement shows little. RPBE has no dispersion, so it binds large fragments too weakly, to the slab and to each other. A star marks what is adsorbed. Energies are electronic, with no zero-point energy unless they say so. PET-MAD ran with D3 dispersion. The slab is Ru100, with its lowest 50 atoms held, in a cell of 1.69 nm² by 25 Å, with a dipole correction. Its k-mesh is 2×2 shifted for structures and 2×2 shifted for energies, which are extrapolated from a Gaussian smearing of 0.2 eV. Each energy had a search for lower electronic states. rev-vdW-DF2's also tested for a magnet, and the other methods have spin only where it found one. In a bond or a structure the slab's atoms are marked (s) and the layer's (l), and z is from the slab's highest atom under the layer alone. Atoms count as bonded within 1.22 times the sum of their covalent radii plus 0.1 Å, and hollows of different stacking aren't told apart. Wavenumbers are with the slab held still, so by the reduced mass the stretch of a bond to one of its atoms is too low, by up to about half where that atom is much the lighter. The layer is held still too, so the stretch of a heavy atom's bond to one of its light atoms can be several times too low. The layer's copies are spectators, and whatever the equation names is added to them. Every structure has that same count, which stay whole on the slab but are arranged anew, and its energy is taken against the layer alone, as its own search arranged it, which needn't be the lowest way. What is added can squeeze the spectators into the rest of a small cell, which can cost more than on a wide face at this coverage. Only a metal atom that is added, bare or in a complex, may bond to spectators, and not if one of its ligands is their like. Any other bond to one counts as another species, and so as another step. Whether such a layer would form, or last at a process's temperature, isn't tested here. Each reactant and product is at its lowest found, in a cell of its own with the whole layer. But Ru(dmpd)2* was sought by landing the free molecule, so a lower form may lie behind a barrier. A path may pass through such a form, and the values still count from the given one.", "the_layer_alone_in_rev-vdW-DF2": {"copies_by_their_bonds": {"H to 3 Ru": 10, "H to 2 Ru": 10}}, "search": "The learned potential PET-MAD began 18 scans and 40 guesses with the bonds half made, tried tops in 64 further arrangements of the spectators, and refined the lowest. DFT tried 3 of its lowest paths, and a lower one may exist. Moves between sites, of the spectators too, are taken to be faster than the step.", "known_errors": ["Against 15 barriers of small molecules on Ru, Rh, Ir and NiAl, derived from measurements (three are those of functionals that match molecular beams, one of them RPBE), the mean absolute error was 0.41 eV (46% of the mean size) in rev-vdW-DF2, 0.50 (55%) in r²SCAN+rVV10, 0.35 (39%) in optB88-vdW and 0.16 (18%) in RPBE. On average rev-vdW-DF2 put the 7 from the gas 0.56 eV (77%) too low, the 5 splittings on the surface 0.29 eV (31%) too low and the 3 recombinations 0.28 eV (22%) too high. In rev-vdW-DF2, 29 differences between them of over 0.2 eV (0.87 on average) were 58% off, and 86% had the right sign. So rev-vdW-DF2 missed our pass mark (0.2 eV and 25%, with differences under 50% off and 85% right in sign). RPBE met it. Trends between faces are barely tested. No measured case had a halogen, a precursor or a large ligand, or was on Mo or a silicide.", "In all 26 whole reactions that were checked against tabulated enthalpies (of metal halides, carbonyls and RuO₄), all four methods put the way from the gaseous precursor to the film too far uphill, by a mean 1.6 to 1.9 eV a molecule (47% to 57% of the mean size). Their spread doesn't show this error, and how it's shared among the steps is unknown.", "That check is of clean faces. Among spectators only two values were checked, water's binding among O on Ru and CO's barrier to burning among O on Rh (with 0.44 of a layer, against the measured 0.5), and the mean absolute error was 0.18 eV (20% of the mean size) in rev-vdW-DF2, 0.33 (37%) in r²SCAN+rVV10, 0.18 (21%) in optB88-vdW and 0.27 (30%) in RPBE. These are too few for a pass.", "A lower arrangement may exist. A fragment that is no step's reactant has seldom had such a start.", "Of 161 random states and tops on covered faces, a search twice as long from another seed found one lower by over 0.1 eV for 29 (18%), by 1.12 eV at most, and only a higher one for 25. It found one for 1 of the 2 that had none.", "In 14 random cases with no spin in the narrower cells, VASP's r²SCAN+rVV10 gave the saddles' heights over their two ends within 0.008 eV of this program's on average (1.0% of their mean size), and 0.04 eV at worst."], "outcome": "The top is a saddle that was converged on DFT's forces, with a negative curvature along its mode. DFT relaxations from its two sides gave the structures before and after it. Those could stop at 0.05 eV/Å, so either may be a shelf and no true minimum.", "top_above_the_reactants_eV": {"covered": {"rev-vdW-DF2": 0.75, "r²SCAN+rVV10": 0.72, "optB88-vdW": 0.87, "RPBE": 0.89, "range": "0.17 eV, 21% of their mean size (0.15 eV without RPBE)"}, "clean": {"rev-vdW-DF2": 0.75, "r²SCAN+rVV10": 0.79, "optB88-vdW": 0.78, "RPBE": 0.64}}, "top_above_the_free_molecule_eV": {"covered": {"rev-vdW-DF2": -1.59, "r²SCAN+rVV10": -2.16, "optB88-vdW": -1.19, "RPBE": 2.18, "range": "4.34 eV, 244% of their mean size (0.97 eV without RPBE)", "signs": "differ, but only by RPBE's"}, "clean": {"rev-vdW-DF2": -4.01, "r²SCAN+rVV10": -4.66, "optB88-vdW": -3.72, "RPBE": -0.67}}, "rise_of_the_top_from_the_clean_face_eV": {"rev-vdW-DF2": 2.42, "r²SCAN+rVV10": 2.5, "optB88-vdW": 2.53, "RPBE": 2.85, "range": "0.43 eV, 17% of their mean size (0.11 eV without RPBE)", "signs": "agree"}, "entrance": "PET-MAD pressed the molecule through the layer onto the slab and lifted it off in several ways, and DFT relaxed only the highest point of the lowest one or two, with the height of its centre held and springs that keep its bonds from stretching far, which can raise it. A point whose layer then moved by over 0.8 Å is passed over, so the easiest way in may be lower. It lay 2.1 Å from the slab, and at 0.06 eV against the free molecule in rev-vdW-DF2. So no clear barrier over the gas was seen, but the potential may hide one further in. In rev-vdW-DF2 it takes 1.6 eV/Å to hold it there, so it's on a steep slope, and the top lies elsewhere.", "rates": {"about": "By transition-state theory, at kT/h over the highest in free energy of the top and the two sides, with no tunnelling, diffusion or count of equivalent paths. Where two fragments meet, a constant is per site, and is to be multiplied by both coverages. The adsorbate's atoms vibrate harmonically on a rigid slab, with imaginary modes and those under 50 cm⁻¹ raised to that, which understates the entropy of what is loosely bound. They leave out the layer's own vibrations and the entropy of its arrangements. The products apart have no energy here, so no rise to them is counted.", "°C": [200, 300, 400], "forward": {"rev-vdW-DF2_zero_point_change_to_the_top_eV": -0.15, "rev-vdW-DF2_prefactor_over_the_top_at_300_°C_per_s": "5.9e+12", "log10_rate_constant_per_s": {"rev-vdW-DF2": [6.4, 7.5, 8.4], "r²SCAN+rVV10": [6.6, 7.7, 8.5], "optB88-vdW": [5.1, 6.4, 7.4], "RPBE": [4.8, 6.3, 7.3], "range": [1.8, 1.4, 1.2], "range_without_RPBE": [1.5, 1.3, 1.1]}}, "from_the_gas": {"about": "Of an ideal gas that is trapped at every collision, and then either leaves or takes this step, on 15 sites a nm². It assumes a free way to where the path begins, which may be a ready hole in the layer, so the real chance may be orders of magnitude lower.", "collisions_per_site_and_s_at_10_Pa": [4700.0, 4300.0, 4000.0], "log10_chance_per_collision_if_the_way_in_is_free": {"rev-vdW-DF2": [0.0, 0.0, 0.0], "r²SCAN+rVV10": [0.0, 0.0, 0.0], "optB88-vdW": [0.0, 0.0, 0.0], "RPBE": [-26.4, -22.8, -20.2], "range": [26.4, 22.8, 20.2], "range_without_RPBE": [0.0, 0.0, 0.0]}}}, "in_rev-vdW-DF2": {"apart": {"Ru(dmpd)2*": "Ru to 5 Ru; C to 1 Ru (×3); C to 2 Ru (×2); H to 1 Ru", "H*": "H to 2 Ru"}, "along_the_path": {"before": {"eV_against_the_top_on_the_structures_mesh": -0.63, "parting_C34–H37_Å": 1.1, "bonded": "Ru to 5 Ru; C to 1 Ru (×3); C to 2 Ru (×2); H to 1 Ru"}, "top": {"eV_against_the_top_on_the_structures_mesh": 0.0, "parting_C34–H37_Å": 1.61, "bonded": "Ru to 5 Ru; C to 1 Ru (×4); C to 2 Ru (×2); H to 1 Ru; H to 2 Ru"}, "after": {"eV_against_the_top_on_the_structures_mesh": -0.49, "parting_C34–H37_Å": 2.62, "bonded": "Ru to 5 Ru; C to 1 Ru (×3); C to 2 Ru (×3); H to 1 Ru; H to 3 Ru"}}, "at_the_top": {"bonds_to_the_slab_Å": {"Ru1–Ru(s)": [2.79, 2.82, 2.94, 2.95, 3.01], "C12–Ru(s)": [2.17], "C13–Ru(s)": [2.24, 2.5], "C20–Ru(s)": [2.27], "H21–Ru(s)": [1.89], "C30–Ru(s)": [2.11], "C31–Ru(s)": [2.34, 2.35], "C34–Ru(s)": [2.32], "H37–Ru(s)": [1.77, 1.87]}, "own_bonds_Å": {"Ru1–C2": 2.24, "Ru1–C5": 2.23, "C2–C5": 1.42, "C5–C6": 1.51, "Ru1–C10": 2.27, "C5–C10": 1.43, "C10–C12": 1.46, "C12–C13": 1.45, "C12–C16": 1.51, "Ru1–C20": 2.23, "C20–H21": 1.22, "Ru1–C23": 2.15, "C20–C23": 1.43, "C23–C24": 1.5, "Ru1–C28": 2.22, "C23–C28": 1.44, "C28–C30": 1.48, "C30–C31": 1.46, "C30–C34": 1.45}, "bader_charge_e": -0.57, "bader_charges_e": {"Ru1": 0.41, "C2": -0.17, "C5": -0.06, "C6": 0.03, "C10": -0.09, "C12": -0.07, "C13": -0.24, "C16": 0.02, "C20": -0.3, "C23": -0.06, "C24": 0.03, "C28": -0.09, "C30": -0.07, "C31": -0.21, "C34": -0.12}, "work_function_eV": {"the_layer_alone": 5.53, "with_it": 3.99}, "wavenumbers_cm-1": "750i 69 75 93 97 110 117 125 152 172 193 207 210 219 232 240 246 261 283 296 300 310 318 321 338 364 388 393 417 422 451 459 524 527 551 560 578 627 652 662 667 692 791 801 842 862 864 874 880 914 919 921 949 966 973 979 981 995 997 1002 1008 1034 1037 1058 1113 1167 1173 1227 1239 1293 1297 1310 1333 1348 1349 1359 1369 1372 1376 1387 1409 1411 1415 1422 1422 1425 1436 1440 1444 1453 1631 2811 2842 2895 2927 2929 2936 2962 2968 2983 2986 2990 2999 3003 3026 3034 3036 3047 3051 3062 3074", "to_the_nearest_spectators_Å": ["H37–H(l) 1.91", "H22–H(l) 2.10", "H22–H(l) 2.19"], "structure_Å": "Ru1 0.00 0.00 1.20; C2 1.02 -1.92 1.76; H3 1.84 -2.07 1.04; H4 0.44 -2.84 1.92; C5 1.10 -1.01 2.85; C6 0.66 -1.45 4.22; H7 0.25 -0.64 4.84; H8 1.57 -1.81 4.74; H9 -0.04 -2.29 4.20; C10 1.69 0.29 2.70; H11 1.38 1.01 3.47; C12 2.98 0.61 2.11; C13 3.90 -0.44 1.69; H14 4.96 -0.13 1.72; H15 3.76 -1.45 2.13; C16 3.57 1.93 2.55; H17 2.83 2.75 2.47; H18 4.45 2.21 1.97; H19 3.87 1.86 3.61; C20 -1.60 1.55 1.23; H21 -2.71 1.44 0.74; H22 -1.39 2.61 1.27; C23 -1.49 0.86 2.49; C24 -1.22 1.68 3.72; H25 -2.18 2.09 4.09; H26 -0.56 2.53 3.50; H27 -0.79 1.09 4.54; C28 -1.71 -0.55 2.51; H29 -1.39 -1.02 3.44; C30 -2.84 -1.32 1.97; C31 -2.74 -2.77 1.80; H32 -1.78 -3.18 2.15; H33 -3.61 -3.36 2.11; C34 -4.18 -0.79 1.90; H35 -4.31 0.26 2.22; H36 -5.02 -1.43 2.19; H37 -4.80 -0.81 0.42; Ru(s) 0.58 0.61 -1.62; Ru(s) -1.98 0.73 -0.86; Ru(s) -0.69 -1.66 -0.93; Ru(s) 1.23 2.47 0.01; Ru(s) 2.55 0.18 0.02; Ru(s) 3.79 -2.24 -0.04; Ru(s) -3.25 -1.50 -0.09; Ru(s) -1.94 -3.84 -0.13; Ru(s) -4.59 0.96 -0.13; H(l) -6.19 0.46 0.13; H(l) -1.59 4.01 -0.28; H(l) 0.52 3.68 1.18"}}, "notes": ["Ru(dmpd)2* is bound differently on the clean face (Ru to 5 Ru; C to 1 Ru (×6); H to 1 Ru (×2); C to 2 Ru), so the two faces' values are of unlike states.", "In RPBE the reactant lies above the free molecule at this structure, so barriers and rates from that state mean little there."], "doubts": ["Some of these results are doubtful; see the notes after them."], "notes_on_the_results": {"doubts": ["In rev-vdW-DF2 1 of 6 starts of Ru(dmpd)2* didn't stay as they were. The lowest of those became RuH(CH3C(CH2)CC(CH2)CH3)(dmpd)*, 0.79 eV below the given state, which may be short-lived.", "In rev-vdW-DF2 1 of 4 starts of Ru(dmpd)2* on the clean face didn't stay as they were. The lowest of those became Ru(CH3C(CH)CHC(CH2)CH3)(dmpd)* + H*, 0.27 eV below the given state, which may be short-lived."]}, "run_times": ["a search for a fragment's layers with the learned potential PET-MAD (140 atoms): 1,670 s on 16 vCPUs (AMD EPYC).", "anneals by molecular dynamics, and relaxations with a learned potential, and not DFT (120 atoms): 63 s on one shared H100.", "relaxations with a learned potential, and not DFT (120 atoms): 1 s on one shared H100.", "rev-vdW-DF2 relaxation of a slab in our DFT code, 4 runs (120 atoms): 158 to 213 s each on 16 vCPUs (AMD EPYC).", "rev-vdW-DF2 single point on a slab in our DFT code, with a search for lower electronic states, 4 runs (120 to 157 atoms): 68 to 978 s each on 16 vCPUs (AMD EPYC, Intel Xeon).", "a search for a fragment's poses with the learned potential PET-MAD (137 atoms): 2,494 s on 16 vCPUs (Intel Xeon).", "a search for a step's saddles with the learned potential PET-MAD, 2 runs (137 to 157 atoms): 1,274 to 2,160 s each on 16 vCPUs (AMD EPYC, Intel Xeon).", "a search for a fragment's poses among spectators with the learned potential PET-MAD (157 atoms): 1,672 s on 16 vCPUs (Intel Xeon).", "rev-vdW-DF2 search for a saddle and its ends in our DFT code, with the learned potential PET-MAD choosing the steps (157 atoms): 3,431 s on 16 vCPUs (Intel Xeon).", "r²SCAN+rVV10 single point on a slab in our DFT code, with a search for lower electronic states, 2 runs (120 to 157 atoms): 395 to 416 s each on 16 vCPUs (AMD EPYC).", "optB88-vdW single point on a slab in our DFT code, with a search for lower electronic states, 2 runs (120 to 157 atoms): 80 to 85 s each on 16 vCPUs (AMD EPYC).", "RPBE single point on a slab in our DFT code, with a search for lower electronic states, 2 runs (120 to 157 atoms): 55 to 63 s each on 16 vCPUs (AMD EPYC).", "rev-vdW-DF2 force constants of an adsorbate by finite differences in our DFT code, 7 runs (157 atoms): 1,188 to 2,371 s each on 16 vCPUs (AMD EPYC, Intel Xeon)."]}